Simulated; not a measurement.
{"formula": "Rb2Nb3F9", "space_group": "C2/m", "property": "relaxed structure and formation energy", "method": {"name": "r²SCAN", "program": "dft", "known_error": "On oxides and halides in our tests, it missed measured formation enthalpies by 0.07 eV per atom and volumes by 1% on average. Its competing phases and elements may have used any of our builds. Put on one zero, their energies agreed within 0.13 meV per atom in nine of ten, but about one magnetic run in fifty ended in another state."}, "notes": ["The hull is built from a list of measured and predicted phases of these elements, in the same method. Most of those were relaxed by a learned potential and then loosely by DFT, which in a few left the potential's cell as it was.", "In our tests the cohesive energies of 22 transition metals missed by 0.4 eV per atom on average, and a compound carries its elements' errors in proportion.", "A label such as Nb1 counts that element's sites, in the structure's order.", "The formation energy is relative to bcc Rb, bcc Nb and F₂ molecules.", "Our list of phases has no other structure of this formula, so none was compared.", "The gap of a halide in r²SCAN is typically 25 to 35% too narrow, by our tests."], "values": {"formation_energy_eV_per_atom": -3.029, "energy_above_hull_meV_per_atom": 0, "cohesive_energy_eV_per_atom": 5.08, "band_gap_eV": 1.67, "gap_is_direct": true, "least_direct_gap_eV": 1.67, "density_g_per_cm3": 4.17, "volume_Å3_per_atom": 17.63, "magnetic_order": "none", "dimensions_of_bonding": 3, "is_polar": false, "nearest_neighbours_Å": {"Nb–F": 2.05, "Rb–F": 2.7}, "neighbours": {"Rb": "8 F at 2.70 to 3.46 Å [3 more F at 3.59 to 3.69 Å]", "Nb1 and Nb2": "5 F at 2.05 to 2.12 Å and 4 Nb at 2.75 to 2.76 Å [NbF₅ square pyramid]", "F1 and F6": "2 Nb at 2.11 to 2.12 Å (81° apart) and 2 Rb at 3.01 to 3.17 Å", "F2": "2 Nb at 2.10 Å (82° apart)", "F3": "1 Nb at 2.05 Å and 2 Rb at 2.70 Å", "F4": "2 Nb at 2.10 Å (82° apart) and 1 Rb at 3.46 Å", "F5": "1 Nb at 2.08 Å and 3 Rb (1 at 2.80 and 2 at 2.82 Å)"}, "shortest_distances_of_other_pairs_Å": {"Rb–Nb": 3.91}, "lowest_mixture_of_other_formulas": [{"formula": "Rb2NbF7", "space_group": "P2_1/c", "share_of_atoms": 0.714, "formation_energy_eV_per_atom": -3.376, "structure_is_by_analogy": true}, {"formula": "Nb2F5", "space_group": "Im-3m", "share_of_atoms": 0.2, "formation_energy_eV_per_atom": -3.022, "structure_is_from": "the Materials Project"}, {"formula": "Nb", "share_of_atoms": 0.086}], "energy_above_that_mixture_meV_per_atom": -14}, "structure": {"cell": {"a": 8.916, "b": 15.006, "c": 8.181, "beta": 115.56}, "sites": [["Rb", "8j", 0.1122, 0.1614, 0.3077], ["Nb", "4i", 0.3795, 0, 0.151], ["Nb", "8j", 0.1481, 0.4085, 0.1534], ["F", "4g", 0, 0.3013, 0], ["F", "4i", 0.177, 0, 0.6731], ["F", "4i", 0.2414, 0, 0.2972], ["F", "8j", 0.0264, 0.3986, 0.3219], ["F", "8j", 0.1946, 0.1889, 0.6772], ["F", "8j", 0.2088, 0.0996, 0.9952]], "relaxed_in": "r²SCAN", "before_relaxation": {"source": "a calculated one from the Alexandria database", "space_group": "C2/m", "cell": {"a": 9.052, "b": 15.222, "c": 8.463, "beta": 115.18}, "sites": [["Rb", "8j", 0.1086, 0.1612, 0.3107], ["Nb", "4i", 0.3697, 0, 0.1378], ["Nb", "8j", 0.143, 0.4086, 0.1543], ["F", "4g", 0, 0.3016, 0], ["F", "4i", 0.1884, 0, 0.6702], ["F", "4i", 0.2242, 0, 0.2742], ["F", "8j", 0.0112, 0.3991, 0.3098], ["F", "8j", 0.202, 0.1881, 0.6745], ["F", "8j", 0.2047, 0.0997, 0.9812]]}}, "notes_on_the_results": {"notes": ["DFT reaches this structure both by itself and after a learned potential has taken the relaxation's first steps. No distortion of lower symmetry was looked for, except any that an order of spins or orbitals brings, so the crystal may be unstable against one.", "Through its 5 F, each Nb shares corners with 4 Nb (Nb–F–Nb 81 to 82°). That count leaves out Rb.", "No moments survive from a start with parallel spins.", "The band gap is direct, at Γ. The valence bands are as high at the zone-boundary point k = (0, 0, 0.5), to within 0.01 eV. The conduction bands are as low at the zone-boundary point k = (0, 1, 0), to within 0.01 eV. Here k is in the reciprocal axes of the conventional cell."]}, "run_times": {"relaxation_and_ground_state": ["The learned potential PET-MAD, first guess at the structure, which DFT may not use (28 atoms): 18 s on 4 vCPUs (Intel Xeon).", "r²SCAN single point, 3 runs (28 atoms): from 9 s (3×3×3 k-mesh, spin-polarised) to 13 s (100 k-points) on 16 vCPUs, summing to 34 s.", "r²SCAN relaxation, 2 runs (28 atoms): 15 s (3×3×3 k-mesh, 6 steps) and 15 s (20 k-points, 7 steps) on 16 vCPUs (AMD EPYC).", "r²SCAN single point with band energies (28 atoms, 3×3×3 k-mesh, bands at 75 k-points): 22 s on 16 vCPUs (AMD EPYC).", "r²SCAN single point with band energies (28 atoms, 3×3×3 k-mesh, bands at 53 k-points): 36 s on 4 vCPUs (AMD EPYC).", "Together these used 27 vCPU-minutes."]}}